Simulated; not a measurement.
{"material": "amorphous SiO₂/largely crystalline HfO₂ with an oxide layer of Ta, at 10.9×10¹⁴ cations/cm²", "family": "thinner and thicker dipole layers between amorphous silica and largely crystalline hafnia", "design": {"dopant": "Ta", "codopant": null, "share": 50, "cations": 12}, "added_cations_1e14_per_cm2": {"Ta": 10.88}, "method": "Learned potentials made this structure. NEP89 quenched the two films, and PET-MAD relaxed them, and then, with every mass set to 25 u, melted the middle of the stack at 5000 K, held it at 3200 K for 4.5 ps, cooled it to 1400 K in 9 ps and then to 100 K, and relaxed it. r²SCAN at 500 eV (PAW, Γ point, dipole correction) then relaxed it for up to 12 steps, towards 0.12 eV/Å. Atoms tagged 0 stayed where the potentials put them, and those tagged 2 moved as one body. The undoped stacks' and crystalline oxides' values were calculated beforehand in the DFT code, with the same PAW files. A threshold shift is the vacuum step of a blank, which is the same stack with a layer of HfO₂, less this stack's. The blank's layer has as many cations as this one. What HSE06 adds to the blank is taken from a blank with eight. No cell was tested for whether bonds still join the silica to the hafnia.", "check_against_measurements": "At this dose the method failed its check. With La, Al and Y, mean shifts from the blank were 0.37 V off, where predicting no shift gives 0.29, though the three came out in the measured order. From the stack with no layer, which wasn't the check's zero, they were 0.20 V off. The measured values were interpolated or scaled from other doses, and the other elements and quantities are unchecked at this one. Measured with Ta alone, in other stacks: about +0.1 V from a cap of unknown dose (Sato et al., VLSI Symposium 2008).", "limits": "There is no silicon channel, gate metal or fixed charge, and the layer was put at the interface by hand. The potentials have no explicit long-range electrostatics. PET-MAD's energies favour large dipoles more than r²SCAN's do, so it probably exaggerates differences between layers. The slab's free faces can set its gap. The melt's height is fixed by an assumed volume for each oxide, which the added thickness mostly repeats.", "note": "This is one small glass. Its step scatters from glass to glass by 0.6 to 1.2 V, depending on the layer, so only the mean of many is a prediction. A state's shares are as the DFT code divides it among the atoms, and another division would give other shares.", "zero_of_the_shifts": "The blank only adds HfO₂ to HfO₂, which should shift nothing, yet its vacuum step lies 0.41 ± 0.05 V from that of the stack with no layer, for an unknown cause. So the zero of these shifts is unsure by about that much, and those from the blank were mostly more negative than the measured ones. This layer's mean shift is negative from the blank and positive from the stack with no layer, so the calculation doesn't show which way it moves a threshold.", "threshold_shift_of_all_cells_V": {"mean": -0.365, "standard_error": 0.061, "cells": 128, "mean_from_the_stack_with_no_layer": 0.045}, "r2SCAN": {"vacuum_step_hafnia_less_silica_eV": -0.453, "slab_gap_eV": 3.037, "highest_filled_state_shares": {"O": 0.94, "Si": 0.0, "Hf": 0.05, "Ta": 0.01}, "lowest_empty_state_shares": {"O": 0.36, "Si": 0.04, "Hf": 0.0, "Ta": 0.6}, "threshold_shift_V": -1.53, "largest_force_left_eV_per_angstrom": 0.091, "dopants": {"Ta": {"effective_coordination_number": 4.96, "oxygen_bond_angstrom": 1.931, "share_of_its_oxygens_on_Si": 0.3, "share_of_its_oxygens_on_Hf": 0.48}}, "Si_O_Si_bridges": 41, "oxygens_on_one_Si": 16, "O_O_bonds": 0}, "structure_from_the_learned_potentials": {"cell_angstrom": [10.5, 10.5, 31.0], "elements": "O Si O O O O O O O O O O O Si Si Si O O Si Si O O O O Si Si O Si Si O Si O Si O O O O Si O Si Si O O O Si O O O O O Si O O O O O O O Si O Si O Si O O Si Si Si Si O O O Hf O O Hf Hf O O O O O O O O O O O O Hf O O O Hf O Hf O O O O O O Hf O Hf O O Hf Hf Hf O O Hf O O O Hf Hf O O O O Hf O Hf Hf O Hf O Hf O Hf O O Hf Hf O O O Hf O O O Hf Ta O O O Ta O O O O O O Ta Ta O Ta O O O O Ta O O Ta Ta O O O Ta O Ta O Ta O O O O O O O O Ta O", "tags": "011001110001000011001101111100011001001110000010100101100001111000110011111211222221112122211112112122211122112122221122112121221122211222111212111111111111111111111111111111111111111111", "positions_angstrom": [[9.02, 7.674, 6.02], [6.463, 9.94, 11.841], [2.883, 5.706, 10.467], [6.569, 7.898, 8.63], [5.704, 0.952, 7.672], [6.344, 5.45, 15.068], [3.695, 0.754, 14.729], [2.678, 1.857, 9.561], [7.184, 9.766, 6.082], [5.627, 4.313, 5.454], [6.888, 3.154, 7.338], [4.143, 3.694, 11.116], [9.786, 10.264, 5.98], [10.114, 6.482, 6.358], [3.222, 9.884, 6.3], [6.782, 3.162, 5.71], [9.116, 9.068, 15.29], [0.311, 9.928, 17.538], [4.653, 4.762, 6.72], [9.652, 3.538, 5.994], [5.547, 5.909, 10.238], [1.018, 7.573, 10.522], [3.261, 10.345, 7.852], [5.881, 2.593, 9.697], [8.505, 8.7, 13.851], [2.462, 7.142, 9.89], [2.158, 10.027, 10.252], [3.406, 9.567, 11.264], [9.175, 4.836, 8.616], [6.327, 1.685, 5.22], [5.993, 0.391, 6.148], [7.306, 9.699, 10.433], [2.674, 0.72, 13.481], [0.166, 2.249, 5.853], [3.303, 5.57, 6.295], [10.161, 3.108, 12.88], [5.41, 5.811, 7.685], [2.508, 6.942, 6.712], [3.078, 1.724, 12.246], [2.789, 2.666, 10.969], [7.813, 8.688, 9.336], [2.224, 7.022, 8.304], [3.272, 8.268, 6.22], [9.987, 6.098, 7.95], [8.67, 9.215, 6.51], [1.891, 0.118, 5.679], [8.678, 7.57, 10.234], [4.352, 3.371, 7.556], [4.85, 10.267, 11.258], [10.084, 5.055, 5.548], [0.534, 0.724, 6.382], [9.789, 4.313, 10.064], [1.067, 7.062, 6.0], [3.571, 8.071, 10.612], [9.842, 8.403, 12.875], [8.748, 9.251, 8.132], [8.274, 3.358, 5.138], [9.363, 3.619, 7.578], [5.638, 2.512, 8.145], [2.733, 9.739, 12.755], [4.072, 0.547, 16.345], [5.3, 10.022, 16.885], [10.467, 4.021, 11.55], [4.597, 10.316, 5.58], [0.81, 0.624, 8.012], [6.348, 6.304, 8.885], [0.368, 2.596, 14.3], [4.318, 5.351, 11.117], [2.168, 0.381, 8.902], [7.698, 5.417, 8.88], [7.706, 7.279, 13.867], [1.471, 3.557, 11.166], [0.211, 7.532, 20.651], [3.868, 4.364, 15.23], [6.996, 8.875, 22.162], [1.856, 0.782, 25.429], [2.068, 10.041, 18.413], [8.1, 0.515, 19.968], [3.605, 7.181, 25.86], [3.605, 9.988, 25.801], [7.104, 9.99, 25.809], [7.107, 1.931, 25.859], [3.606, 4.738, 25.806], [3.621, 3.739, 22.207], [7.044, 3.669, 22.209], [7.262, 6.1, 21.598], [8.846, 4.785, 23.853], [0.15, 8.983, 22.214], [8.855, 7.506, 24.045], [8.855, 0.784, 25.431], [5.354, 10.033, 23.848], [1.823, 8.982, 20.29], [3.786, 8.73, 22.045], [5.261, 10.358, 21.69], [5.367, 1.16, 19.81], [1.856, 6.032, 25.433], [10.367, 1.012, 21.634], [8.892, 8.407, 20.568], [8.845, 10.033, 23.847], [4.67, 5.811, 12.623], [7.104, 4.74, 25.814], [5.355, 4.784, 23.852], [5.357, 0.783, 25.433], [1.536, 3.65, 20.113], [5.317, 4.971, 21.706], [0.135, 6.189, 22.14], [3.606, 1.929, 25.859], [0.107, 3.369, 24.333], [1.687, 10.479, 21.734], [1.915, 4.85, 21.746], [1.853, 4.78, 23.851], [10.29, 7.66, 18.406], [3.608, 8.618, 24.33], [1.857, 2.254, 24.042], [5.356, 7.506, 24.048], [1.853, 10.029, 23.846], [7.022, 7.633, 20.238], [8.946, 4.895, 21.756], [0.104, 9.988, 25.799], [0.107, 7.181, 25.859], [3.488, 0.749, 21.858], [6.944, 0.978, 22.086], [0.106, 8.618, 24.329], [10.02, 2.356, 18.372], [7.106, 3.374, 24.336], [7.047, 2.33, 20.575], [7.107, 7.182, 25.862], [3.607, 3.369, 24.333], [0.166, 3.602, 22.189], [4.768, 2.751, 18.395], [0.108, 1.929, 25.858], [8.854, 6.035, 25.436], [5.358, 2.256, 24.047], [8.512, 4.383, 17.276], [8.684, 10.112, 21.722], [5.357, 6.034, 25.437], [8.856, 2.257, 24.045], [0.105, 4.739, 25.804], [5.143, 6.591, 20.181], [6.659, 0.018, 18.493], [1.987, 6.433, 20.225], [1.856, 7.503, 24.044], [5.666, 7.205, 17.232], [7.105, 8.623, 24.333], [6.883, 5.77, 17.072], [7.326, 2.784, 15.629], [9.788, 5.668, 19.934], [7.527, 3.878, 11.708], [3.538, 7.532, 20.57], [7.695, 8.759, 18.346], [5.478, 3.048, 13.437], [4.747, 7.888, 14.848], [8.857, 3.254, 20.454], [5.716, 4.325, 17.333], [2.878, 6.57, 16.45], [10.006, 7.225, 11.48], [8.628, 2.282, 16.961], [5.858, 8.344, 12.339], [9.222, 8.937, 17.193], [8.662, 6.898, 16.679], [0.707, 5.172, 17.298], [6.965, 2.168, 18.276], [9.832, 2.197, 15.483], [2.384, 4.666, 16.341], [3.448, 8.314, 18.585], [5.502, 3.736, 20.081], [0.178, 2.418, 20.178], [5.8, 7.011, 13.63], [3.592, 6.185, 22.008], [4.934, 2.056, 16.377], [5.676, 9.195, 19.972], [4.023, 8.028, 16.719], [6.784, 1.087, 11.954], [6.179, 2.771, 11.611], [1.488, 0.945, 19.79], [9.659, 5.808, 18.042], [7.612, 9.784, 13.121], [7.502, 6.142, 18.84], [3.11, 3.8, 17.784], [10.359, 5.549, 12.184], [3.35, 1.052, 17.809], [1.312, 3.738, 14.993], [8.323, 0.34, 17.126], [1.212, 1.231, 13.957], [5.632, 3.537, 15.188], [2.93, 9.615, 16.426]]}, "structure_after_r2SCAN": {"cell_angstrom": [10.5, 10.5, 31.0], "elements": "O Si O O O O O O O O O O O Si Si Si O O Si Si O O O O Si Si O Si Si O Si O Si O O O O Si O Si Si O O O Si O O O O O Si O O O O O O O Si O Si O Si O O Si Si Si Si O O O Hf O O Hf Hf O O O O O O O O O O O O Hf O O O Hf O Hf O O O O O O Hf O Hf O O Hf Hf Hf O O Hf O O O Hf Hf O O O O Hf O Hf Hf O Hf O Hf O Hf O O Hf Hf O O O Hf O O O Hf Ta O O O Ta O O O O O O Ta Ta O Ta O O O O Ta O O Ta Ta O O O Ta O Ta O Ta O O O O O O O O Ta O", "tags": "011001110001000011001101111100011001001110000010100101100001111000110011111211222221112122211112112122211122112122221122112121221122211222111212111111111111111111111111111111111111111111", "positions_angstrom": [[9.02, 7.674, 6.02], [6.377, 9.98, 11.742], [2.814, 5.692, 10.402], [6.569, 7.898, 8.63], [5.704, 0.952, 7.672], [6.059, 5.522, 14.91], [3.429, 0.824, 14.564], [2.643, 1.869, 9.505], [7.184, 9.766, 6.082], [5.627, 4.313, 5.454], [6.888, 3.154, 7.338], [4.048, 3.684, 11.028], [9.786, 10.264, 5.98], [10.114, 6.482, 6.358], [3.222, 9.884, 6.3], [6.782, 3.162, 5.71], [8.92, 9.077, 15.147], [-0.114, 10.012, 17.384], [4.653, 4.762, 6.72], [9.652, 3.538, 5.994], [5.51, 5.885, 10.21], [0.947, 7.546, 10.501], [3.261, 10.345, 7.852], [5.872, 2.599, 9.689], [8.42, 8.657, 13.692], [2.404, 7.147, 9.884], [2.088, 10.012, 10.222], [3.336, 9.565, 11.231], [9.175, 4.836, 8.616], [6.327, 1.685, 5.22], [5.993, 0.391, 6.148], [7.199, 9.813, 10.309], [2.406, 0.686, 13.35], [0.166, 2.249, 5.853], [3.303, 5.57, 6.295], [9.958, 3.005, 12.724], [5.41, 5.811, 7.685], [2.508, 6.942, 6.712], [2.858, 1.695, 12.152], [2.69, 2.682, 10.908], [7.78, 8.729, 9.327], [2.224, 7.022, 8.304], [3.272, 8.268, 6.22], [9.987, 6.098, 7.95], [8.67, 9.215, 6.51], [1.891, 0.118, 5.679], [8.595, 7.628, 10.282], [4.352, 3.371, 7.556], [4.743, 10.332, 11.192], [10.084, 5.055, 5.548], [0.534, 0.724, 6.382], [9.71, 4.324, 10.065], [1.067, 7.062, 6.0], [3.513, 8.068, 10.598], [9.851, 8.374, 12.858], [8.748, 9.251, 8.132], [8.274, 3.358, 5.138], [9.363, 3.619, 7.578], [5.638, 2.512, 8.145], [2.589, 9.695, 12.681], [3.702, 0.617, 16.171], [4.899, 10.076, 16.693], [10.384, 4.006, 11.528], [4.597, 10.316, 5.58], [0.81, 0.624, 8.012], [6.348, 6.304, 8.885], [0.079, 2.48, 14.171], [4.243, 5.337, 11.042], [2.168, 0.381, 8.902], [7.698, 5.417, 8.88], [7.609, 7.246, 13.645], [1.388, 3.586, 11.116], [-0.244, 7.609, 20.392], [3.532, 4.476, 14.992], [6.523, 8.954, 21.883], [1.379, 0.862, 25.151], [1.653, 10.124, 18.183], [7.674, 0.576, 19.729], [3.128, 7.26, 25.582], [3.128, 10.067, 25.523], [6.627, 10.069, 25.531], [6.63, 2.011, 25.581], [3.129, 4.818, 25.528], [3.154, 3.83, 21.922], [6.576, 3.758, 21.941], [6.804, 6.187, 21.355], [8.369, 4.865, 23.575], [-0.3, 9.064, 21.935], [8.377, 7.586, 23.767], [8.378, 0.864, 25.153], [4.877, 10.113, 23.57], [1.384, 9.052, 20.019], [3.299, 8.826, 21.775], [4.803, 10.453, 21.436], [4.946, 1.25, 19.564], [1.379, 6.112, 25.155], [9.922, 1.087, 21.398], [8.435, 8.462, 20.331], [8.368, 10.113, 23.569], [4.522, 5.844, 12.539], [6.626, 4.82, 25.536], [4.878, 4.864, 23.574], [4.88, 0.863, 25.155], [1.122, 3.712, 19.852], [4.854, 5.062, 21.445], [-0.35, 6.271, 21.875], [3.128, 2.008, 25.581], [-0.371, 3.449, 24.055], [1.248, 10.546, 21.477], [1.458, 4.936, 21.471], [1.376, 4.86, 23.573], [9.853, 7.719, 18.196], [3.13, 8.698, 24.052], [1.379, 2.334, 23.764], [4.879, 7.585, 23.77], [1.376, 10.109, 23.568], [6.55, 7.73, 20.012], [8.476, 4.983, 21.48], [-0.374, 10.068, 25.521], [-0.371, 7.26, 25.581], [3.034, 0.844, 21.578], [6.495, 1.056, 21.832], [-0.371, 8.697, 24.051], [9.594, 2.424, 18.151], [6.629, 3.454, 24.058], [6.608, 2.416, 20.338], [6.63, 7.262, 25.584], [3.129, 3.449, 24.055], [-0.29, 3.674, 21.895], [4.348, 2.832, 18.187], [-0.37, 2.009, 25.58], [8.377, 6.114, 25.158], [4.881, 2.336, 23.769], [8.112, 4.435, 17.086], [8.244, 10.179, 21.463], [4.88, 6.113, 25.159], [8.379, 2.337, 23.767], [-0.373, 4.818, 25.526], [4.692, 6.673, 19.942], [6.24, 0.082, 18.273], [1.527, 6.512, 19.965], [1.378, 7.583, 23.766], [5.202, 7.236, 17.102], [6.628, 8.703, 24.055], [6.474, 5.861, 16.944], [6.984, 2.867, 15.406], [9.405, 5.673, 19.657], [7.354, 3.958, 11.754], [3.075, 7.613, 20.308], [7.24, 8.81, 18.133], [5.146, 3.042, 13.305], [4.584, 7.972, 14.678], [8.408, 3.323, 20.206], [5.323, 4.377, 17.114], [2.48, 6.673, 16.1], [9.947, 7.188, 11.476], [8.236, 2.317, 16.763], [5.751, 8.403, 12.214], [8.812, 9.005, 17.031], [8.211, 6.964, 16.487], [0.315, 5.298, 16.938], [6.574, 2.228, 18.048], [9.482, 2.141, 15.299], [2.023, 4.736, 16.08], [2.996, 8.359, 18.313], [5.072, 3.833, 19.827], [-0.25, 2.5, 19.974], [5.655, 7.053, 13.507], [3.121, 6.278, 21.751], [4.577, 2.132, 16.196], [5.199, 9.283, 19.718], [3.618, 8.102, 16.461], [6.678, 1.119, 11.981], [6.063, 2.791, 11.605], [1.043, 1.018, 19.549], [9.281, 5.847, 17.778], [7.599, 9.758, 12.924], [7.104, 6.197, 18.678], [2.703, 3.912, 17.55], [10.305, 5.515, 12.2], [2.943, 1.146, 17.59], [1.034, 3.624, 14.828], [7.896, 0.371, 16.891], [0.917, 1.114, 13.811], [5.281, 3.613, 15.04], [2.53, 9.705, 16.186]]}, "run_times": ["melt and quench of 2 cells with the learned potential PET-MAD, 64 runs (186 atoms): 2,757 to 5,511 s each on 4 vCPUs (AMD EPYC, Intel Xeon).", "r²SCAN relaxation, 128 runs (186 atoms): 140 to 1,916 s each on 16 vCPUs (AMD EPYC, Intel Xeon).", "HSE06 single point, 4 runs (186 atoms): 699 to 1,373 s each on 16 vCPUs (AMD EPYC, Intel Xeon)."]}